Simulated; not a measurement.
{"subject": "Segregation of In to the coincidence interface of Cu(111) with N-terminated wurtzite AlN(000-1)", "series": ["Guests at the coincidence interface of Cu(111) with N-terminated wurtzite AlN(000-1), in which the guest changes", "In at the interfaces of Cu (fcc), in which the other material or the faces that meet changes"], "method": "Plane-wave PAW r²SCAN, at a cutoff of 510 eV, with no spin–orbit coupling, zero-point energy or entropy. The periodic cell has 160 sites and one guest for every 0.72 nm² of the interface, 9.1 Å from its images. Its size is fixed, and its second interface, whose atoms are held, is 14.5 Å away across the Cu. The learned potential PET-MAD proposed forms at the interface from 24 starts. r²SCAN relaxed 6 of those forms, mostly the likeliest to be lowest. The perfect crystal, in a cell of 108 sites, was searched likewise. The starts had the guest both on sites and in holes, and an atom that it replaces goes to the perfect crystal. A guest beside a vacancy wasn't tried, and a large one may lie lower there. Nor was it tried on the sites of the AlN or inside that, where it may lie lower. Relaxations ran to 0.015 eV/Å, looser than the program's default, on 6 k-points with a Gaussian smearing of 0.25 eV. Each energy is a single point on 34 k-points, at a smearing of 0.15 eV, with a search for lower electronic states, extrapolated to no smearing. In those the program solves a few k-points and interpolates to the rest, which isn't its default, and the search's trials take a coarser mesh. The other cells' meshes are about as dense. The other methods are such single points on r²SCAN's lowest structures, scaled to their own volume of Cu: PBEsol (480 eV, lengths × 0.9964) and RPBE (480 eV, lengths × 1.0269). Neighbours are an element's atoms up to 1.25 times as far as its nearest. A segregation energy is a form's energy less that of the guest's lowest form in the perfect crystal, so a negative one means that the interface binds it. Whether the guest would dissolve or precipitate isn't tested.", "known_errors": "In our tests on 6 cases at interfaces, twice the area moved the lowest segregation energy by 0.04 eV on average (8% of the mean size, and at most 0.11 eV), and the change in the work of separation by 0.07 eV on average (8% of the mean size, and at most 0.18 eV). Harder searches on other potentials found a form over 0.05 eV lower, in the bulk or at the interface, in none of 20 random cases, and on the faces in 4 of 20. None of those tests had a compound wire or SiO2. ", "lab_check": "Too few measurements could be compared to pass or fail our segregation energies at interfaces. Against the only one, a loosely measured enthalpy at Al's interface with Al₂O₃, r²SCAN bound the guest too weakly, by 57% of the measured size.", "clean_interface": {"method": "r²SCAN", "surface_cells_of_wire_and_partner": [13, 9], "angle_between_their_shortest_lattice_vectors_deg": 13.9, "wire_strain_percent": 0, "partner_principal_strains_percent": [-2.2, -2.2], "wire_thickness_A": 14.5, "partner_thickness_A": 10.3, "wire_atoms_in_a_full_layer": 13, "wire_atoms_added_at_the_interface": -3, "wires_outer_layers": [{"atoms": 10, "spacing_from_the_partners_first_layer_A": 1.85}], "pairs_across_the_interface": {"Cu-Al": {"shortest_A": 2.76, "within_3.04_A": {"pairs_per_nm2": 25.0, "mean_A": 2.9}}, "Cu-N": {"shortest_A": 1.92, "within_2.44_A": {"pairs_per_nm2": 16.7, "mean_A": 2.06}}}, "work_of_separation_J_m2": 4.02, "parted_face": "The faces keep the interface's own arrangement or number of atoms, so they aren't both perfect.", "work_of_adhesion_against_a_perfect_face_J_m2": 3.29, "work_of_parting_one_layer_within_the_wire_J_m2": 3.4, "found_by": "learned potentials' searches over translations and the number of the wire's atoms, with the lowest forms relaxed in r²SCAN. The orientation and termination were chosen, and the interface was kept sharp."}, "in_the_perfect_crystal": [{"form": "in place of Cu", "r²SCAN": {"site_without_the_guest": {"neighbours": "12 Cu at a mean 2.53 Å", "Voronoi_volume_A3": 11.4}, "guest_to_neighbours_A": {"Cu": [2.61, 2.62, 2.62, 2.62, 2.62, 2.62, 2.62, 2.62, 2.62, 2.62, 2.62, 2.62]}, "guest_Voronoi_volume_A3": 12.7, "largest_move_of_the_host_A": 0.09, "guest_Bader_charge_e": 0.41, "guest_Hirshfeld_moment_muB": 0.0}, "PBEsol": {"guest_Hirshfeld_moment_muB": 0.0}, "RPBE": {"guest_Hirshfeld_moment_muB": 0.0}}], "at_the_interface": [{"form": "in place of Cu, 1.0 Å from the plane (the roomiest site)", "such_places_per_nm2": 4.17, "r²SCAN": {"site_without_the_guest": {"neighbours": "1 N at a mean 1.92 Å and 7 Cu at a mean 2.64 Å", "Voronoi_volume_A3": 14.1}, "guest_to_neighbours_A": {"N": [2.07], "Cu": [2.48, 2.57, 2.6, 2.88, 2.88, 2.94, 2.97]}, "guest_Voronoi_volume_A3": 15.8, "largest_move_of_the_host_A": 0.2, "guest_Bader_charge_e": 0.82, "guest_Hirshfeld_moment_muB": 0.0, "segregation_energy_eV": -1.0}, "PBEsol": {"guest_Hirshfeld_moment_muB": 0.0}, "RPBE": {"guest_Hirshfeld_moment_muB": 0.0}}, {"form": "on a site of Cu, whose atom it has pushed into a hole, 1.0 Å from the plane", "such_places_per_nm2": 4.17, "r²SCAN": {"site_without_the_guest": {"neighbours": "1 N at a mean 1.92 Å and 7 Cu at a mean 2.64 Å", "Voronoi_volume_A3": 14.1}, "guest_to_neighbours_A": {"N": [2.07], "Cu": [2.5, 2.55, 2.56, 2.91, 2.93, 2.95]}, "guest_Voronoi_volume_A3": 16.7, "largest_move_of_the_host_but_for_the_pushed_atom_A": 0.88, "guest_Bader_charge_e": 0.82, "guest_Hirshfeld_moment_muB": 0.0, "segregation_energy_eV": -0.9}}, {"form": "in place of Cu, 2.2 Å from the plane (the tightest site)", "such_places_per_nm2": 1.39, "r²SCAN": {"site_without_the_guest": {"neighbours": "12 Cu at a mean 2.52 Å", "Voronoi_volume_A3": 11.3}, "guest_off_that_site_A": 0.72, "guest_to_neighbours_A": {"Cu": [2.66, 2.66, 2.66, 2.71, 2.71, 2.71, 2.74, 2.74, 2.74, 3.15, 3.15, 3.15], "N": [3.57, 3.57, 3.57]}, "guest_Voronoi_volume_A3": 16.7, "largest_move_of_the_host_A": 0.92, "guest_Bader_charge_e": 0.55, "guest_Hirshfeld_moment_muB": 0.0, "segregation_energy_eV": -0.84}}, {"form": "in place of Cu, 0.9 Å from the plane", "such_places_per_nm2": 4.17, "r²SCAN": {"site_without_the_guest": {"neighbours": "1 N at a mean 1.93 Å and 8 Cu at a mean 2.63 Å", "Voronoi_volume_A3": 13.0}, "guest_to_neighbours_A": {"N": [2.09], "Cu": [2.48, 2.58, 2.67, 2.71, 2.79, 2.9, 2.98, 3.01]}, "guest_Voronoi_volume_A3": 14.9, "largest_move_of_the_host_A": 0.38, "guest_Bader_charge_e": 0.81, "guest_Hirshfeld_moment_muB": 0.0, "segregation_energy_eV": -0.83}}, {"form": "in place of Cu, 0.8 Å from the plane", "such_places_per_nm2": 1.39, "r²SCAN": {"site_without_the_guest": {"neighbours": "3 N at a mean 2.41 Å, 6 Cu at a mean 2.50 Å and 3 Al at a mean 2.88 Å", "Voronoi_volume_A3": 13.0}, "guest_to_neighbours_A": {"N": [2.4, 2.4, 2.41], "Cu": [2.56, 2.56, 2.56, 2.64, 2.64, 2.64], "Al": [2.94, 2.94, 2.95]}, "guest_Voronoi_volume_A3": 14.0, "largest_move_of_the_host_A": 0.14, "guest_Bader_charge_e": 0.97, "guest_Hirshfeld_moment_muB": 0.0, "segregation_energy_eV": -0.77}}, {"form": "in place of Cu, 0.9 Å from the plane", "such_places_per_nm2": 4.17, "r²SCAN": {"site_without_the_guest": {"neighbours": "1 N at a mean 1.98 Å and 7 Cu at a mean 2.54 Å", "Voronoi_volume_A3": 12.8}, "guest_to_neighbours_A": {"N": [2.12], "Cu": [2.52, 2.57, 2.64, 2.69, 2.72, 2.76, 2.82]}, "guest_Voronoi_volume_A3": 14.7, "largest_move_of_the_host_A": 0.41, "guest_Bader_charge_e": 0.82, "guest_Hirshfeld_moment_muB": 0.0, "segregation_energy_eV": -0.72}}], "lowest_form": {"segregation_energy_eV": {"r²SCAN": -1.0, "PBEsol": -0.98, "RPBE": -0.92}, "agreement": "The methods agree on the sign. In r²SCAN, PBEsol and RPBE the interface binds the guest. They span 0.08 eV, or 8% of the largest."}, "cohesion": {"method": "The cell is parted between its two materials by 13 Å of vacuum, with a dipole correction, and relaxed. The change in the work of separation is the guest's energy on the faces less that in its lowest form at the interface (Rice and Wang's measure), so a positive one strengthens it and a negative one embrittles it. This is ideal brittle parting, with no plasticity, and it matters only as far as the guest gathers there. r²SCAN relaxed 13 of the potential's forms on the faces. Some places that would also draw an added Cu atom out of the perfect crystal aren't counted for an added guest. The two materials stay joined at the cell's second interface.", "lab_check": "This sort missed its lab check, of the sign of a guest's effect on adhesion. With the guest in the lowest form that counted on either face, r²SCAN (in some cases r²SCAN+rVV10) had the right sign in 12 of 13 cases where it lowers a measured adhesion, and in 6 of 11 where it raises one (3 of 11 before we found values on oxides' faces unsound, and stopped counting them). With the guest kept on the wire's face those were 9 of 13 and 9 of 11. Most of the measurements are loose, and a bare face can be far more reactive than a real one.", "doubts": ["Some of these results are doubtful; see the notes after them."], "with_the_guest_on_the_face_of_the_wire": {"form": "in place of Cu, 0.4 Å beyond the outermost plane of the face of Cu", "r²SCAN": {"site_without_the_guest": {"neighbours": "7 Cu at a mean 2.54 Å"}, "guest_off_that_site_A": 0.64, "guest_to_neighbours_A": {"Cu": [2.6, 2.68, 2.73, 2.77, 2.82, 3.09, 3.1]}, "largest_move_of_the_host_A": 0.24, "guest_Bader_charge_e": 0.29, "guest_Hirshfeld_moment_muB": 0.0, "change_in_work_function_eV": 0.04, "segregation_energy_eV": -1.44}, "PBEsol": {"guest_Hirshfeld_moment_muB": 0.0}, "RPBE": {"guest_Hirshfeld_moment_muB": 0.0}, "change_in_work_of_separation_eV_per_guest": {"r²SCAN": -0.45, "PBEsol": -0.46, "RPBE": -0.28}}, "with_the_guest_on_the_face_of_the_other_material": {"form": "added, 1.6 Å beyond the outermost plane of the face of AlN", "r²SCAN": {"guest_to_neighbours_A": {"N": [2.27, 2.27, 2.33], "Al": [2.81, 2.85, 2.85]}, "largest_move_of_the_host_A": 0.26, "guest_Bader_charge_e": 1.06, "guest_Hirshfeld_moment_muB": 0.65, "change_in_work_function_eV": -0.7}, "PBEsol": {"guest_Hirshfeld_moment_muB": 0.47}, "RPBE": {"guest_Hirshfeld_moment_muB": 0.52}}, "notes_on_the_results": {"doubts": ["Relaxed again without the guest, the host of the form on the Cu ends in another form, 0.58 eV below the clean parted cell in r²SCAN. The guest's energies there count from that host. If it takes that form only once the guest has gone, they're too high by as much.", "In r²SCAN, PBEsol and RPBE, on the faces, the cell without the guest is magnetic, and the guest can change its moments.", "The clean Cu parts more easily within itself, so this isn't where the joint would break, and its own atoms may also gain by staying on the other face.", "So its faces are metastable, and the value of a guest that disturbs them is unsure by up to about 1.5 eV."]}}, "structure": {"about": "The lowest form at the interface, relaxed in r²SCAN, in Å, from the guest outwards. The interface is normal to z.", "cell": [[8.849, 2.19, 0.0], [-6.321, 6.569, 0.0], [0.0, 0.0, 24.717]], "atoms": "In 0.00 0.00 0.00; N -0.05 0.24 2.06; Cu -0.09 1.36 -2.08; Cu 1.21 -0.99 -2.04; Cu -1.37 -1.02 -1.96; Cu -1.18 -2.63 0.04; Cu -2.85 -0.43 0.04; Cu 2.33 -1.79 0.04; Cu 0.07 2.97 0.04; Al 0.36 -1.49 2.58; Al 1.23 1.48 2.53; Al -1.76 0.76 2.55; Cu 2.40 1.23 -1.96; N -0.92 -2.64 1.95; N 2.04 -1.91 1.97; Cu -2.60 1.16 -1.94; Cu -2.42 2.56 0.06; Cu 3.53 0.53 0.06; N -3.00 -0.45 1.95; N 2.90 1.02 1.88; Cu 2.46 2.69 0.15; Cu 0.01 -3.18 -1.98; N 0.77 3.15 1.89; N -2.18 2.45 1.97; Cu -0.08 -0.23 -4.05; Cu 1.26 3.46 -1.97; Cu -1.33 3.47 -1.95; Al -2.60 -2.16 2.51; Al 3.31 -0.70 2.52; Cu 3.69 -0.98 -1.95; Cu 2.50 -3.22 -1.95; Cu -3.92 -1.04 -1.99; Al -0.91 3.66 2.52; Cu 1.20 1.96 -4.06; N 0.36 -1.45 4.46; Cu -1.37 1.96 -4.06; Cu 2.46 -0.23 -4.04; Cu -2.60 -0.25 -4.02; N 1.21 1.48 4.43; N -1.75 0.75 4.45; Cu 1.21 -2.43 -4.06; Cu -1.31 -2.44 -4.03; Al -0.06 0.26 5.03; Cu 5.02 -1.45 0.06; Al -4.68 0.05 2.48; Al -3.87 2.95 2.51; N 4.99 -1.20 1.98; N 3.30 -0.70 4.43; Cu -5.10 1.15 -1.94; N -2.60 -2.16 4.43; Cu -5.05 2.50 0.06; N -5.15 1.74 1.88; Al -0.92 -2.66 5.03; Al 2.05 -1.93 5.04; N -0.90 3.67 4.43; Al -3.02 -0.46 5.02; Al 2.90 1.00 5.03; Cu -3.87 1.94 -4.02; Cu 3.72 -2.43 -4.03; Al 0.78 3.18 5.03; Al -2.18 2.46 5.03; Cu 1.20 0.49 -6.10; Cu -1.33 0.49 -6.10; Cu -0.07 -1.70 -6.10; Cu 5.00 -0.26 -4.05; N -4.70 0.03 4.40; Cu -5.13 -0.25 -4.04; N -3.86 2.94 4.43; Cu 6.29 -0.98 -1.97; Cu -0.07 2.68 -6.10; Cu 2.46 -1.69 -6.09; Cu -2.59 -1.69 -6.09; N -0.06 0.26 6.93; Cu 2.47 2.68 -6.09; Cu -2.61 2.69 -6.09; Cu 3.73 0.50 -6.09; Al 4.99 -1.19 5.02; Cu -3.85 0.50 -6.08; Cu -1.33 -3.89 -6.08; Al -5.13 1.73 5.02; N -0.91 -2.66 6.93; N 2.05 -1.93 6.94; N -3.02 -0.46 6.93; N 2.89 1.00 6.93; Al -6.84 2.22 2.48; N 0.78 3.18 6.93; Al 0.35 -1.44 7.52; N -2.17 2.46 6.94; Al -1.75 0.75 7.52; Al 1.20 1.48 7.53; Cu -6.37 1.94 -4.04; Cu 6.26 -2.44 -4.03; Cu 4.99 -1.70 -6.09; Al -2.60 -2.16 7.53; Cu -0.06 1.22 -8.16; Al 3.31 -0.71 7.54; Cu 1.19 -0.96 -8.16; Cu -1.33 -0.96 -8.18; Cu -5.13 2.69 -6.09; N -6.82 2.21 4.40; Al -0.91 3.67 7.54; Cu 2.46 1.23 -8.14; N 4.99 -1.19 6.93; Cu -2.59 1.22 -8.16; Cu -0.07 -3.16 -8.16; N -5.13 1.73 6.93; Al -4.70 0.03 7.53; Cu 1.20 3.41 -8.14; Cu -1.33 3.41 -8.14; Al -3.86 2.94 7.54; Cu 3.73 -0.95 -8.13; Cu 2.46 -3.15 -8.14; Cu -3.85 -0.96 -8.15; N 0.35 -1.45 9.43; N -1.74 0.75 9.43; N 1.20 1.48 9.44; Cu -5.12 1.23 -8.14; N -2.60 -2.16 9.43; N 3.30 -0.71 9.45; Al -0.06 0.25 10.08; N -0.90 3.68 9.45; Cu -0.07 -0.22 -10.24; Cu 6.26 -0.96 -8.15; Al -6.81 2.21 7.53; Al 2.03 -1.94 10.07; Cu 1.21 1.97 -10.20; Al -0.92 -2.66 10.08; Cu -1.33 1.95 -10.19; Cu 2.47 -0.21 -10.18; Al -3.01 -0.45 10.08; Al 2.88 1.00 10.09; Cu 1.19 -2.41 -10.19; N -4.70 0.02 9.44; Cu -2.60 -0.23 -10.24; Al -2.15 2.45 10.07; Cu -1.32 -2.42 -10.24; Al 0.79 3.19 10.09; N -3.85 2.93 9.45; Cu -3.87 1.96 -10.18; Cu 3.73 -2.42 -10.15; Al 4.99 -1.18 10.07; Cu 5.00 -0.22 -10.19; Cu -5.12 -0.22 -10.20; Al -5.12 1.71 10.09; N -6.80 2.21 9.44; Cu -6.39 1.95 -10.20; Cu 6.27 -2.42 -10.18; Cu 1.22 0.51 -12.30; Cu -1.35 0.51 -12.34; Cu -0.05 -1.67 -12.34; Cu -0.08 2.68 -12.25; Cu 2.48 -1.67 -12.19; Cu -2.59 -1.70 -12.34; Cu -2.61 2.70 -12.19; Cu 3.75 0.50 -12.25; Cu 2.46 2.70 -12.32; Cu -3.87 0.52 -12.30; Cu -1.33 -3.89 -12.30; Cu 4.99 -1.70 -12.19; Cu -5.12 2.72 -12.25"}, "run_times": ["relaxations with the learned potential PET-MAD, which propose the guest's sites, 3 runs (108 to 160 atoms): 190 to 660 s each on 16 vCPUs (AMD EPYC).", "r²SCAN relaxation, 14 runs (108 to 161 atoms): 95 to 713 s each on 8 vCPUs (AMD EPYC, Intel Xeon).", "r²SCAN single point, with a search for lower electronic states, in the DFT code, 2 runs (108 to 160 atoms): 36 to 134 s each on one H200.", "r²SCAN single point, with a search for lower electronic states, in the DFT code, 5 runs (108 to 161 atoms): 502 to 1,017 s each on 16 vCPUs (AMD EPYC, Intel Xeon, Intel Xeon 6975P-C).", "PBEsol stresses of the perfect crystal, for its lattice, in the DFT code (1 atoms): 4 s on 16 vCPUs (AMD EPYC).", "PBEsol single point, with a search for lower electronic states, in the DFT code, 4 runs (108 to 160 atoms): 22 to 120 s each on one H200.", "RPBE stresses of the perfect crystal, for its lattice, in the DFT code (1 atoms): 5 s on 16 vCPUs (AMD EPYC).", "RPBE single point, with a search for lower electronic states, in the DFT code, 3 runs (108 to 160 atoms): 25 to 138 s each on one H200.", "RPBE single point, with a search for lower electronic states, in the DFT code, 7 runs (108 to 161 atoms): 30 to 124 s each on one H100.", "r²SCAN single point, with a search for lower electronic states, in the DFT code, 9 runs (160 to 161 atoms): 54 to 192 s each on one H100.", "PBEsol single point, with a search for lower electronic states, in the DFT code, 6 runs (160 to 161 atoms): 31 to 107 s each on one H100.", "r²SCAN relaxation (160 atoms): 32 s on one H200.", "r²SCAN relaxation, 25 runs (160 to 161 atoms): 29 to 82 s each on one H100.", "r²SCAN relaxation (160 atoms): 1,927 s on 16 vCPUs (Intel Xeon 6975P-C)."]}